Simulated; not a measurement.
{"formula": "SrWO4", "space_group": "P4/nbm", "property": "shifts of the vibrations at Γ with pressure", "method": {"name": "harmonic modes at Γ, from force constants by perturbation theory in r²SCAN, in cells with 2% less and more volume, with the shape and atoms relaxed", "program": "The DFT code, with our own scripts for the modes and their slopes", "known_error": "In our tests on 14 insulators without moments, half of 62 measured slopes, all under 10 cm⁻¹ per GPa, were met within 0.4, and nine in ten within 1.1."}, "notes": ["A Grüneisen parameter is −d ln ν/d ln V, and a slope is that times the frequency over the bulk modulus, both at zero pressure and 0 K.", "In our tests, two codes' Grüneisen parameters differed by up to 0.15 for lines above 170 cm⁻¹, and mostly by up to 0.4 for those from 90 to 150, and none under 90 was compared. For a line near 90 cm⁻¹ that pressure softens fast, they were −5.9 and −4.4.", "Polar modes are taken at their transverse frequencies.", "The values leave out spin–orbit coupling.", "The remaining notes are on the crystal's structure and ground state.", "In a wide-gap oxide of Ti, V, Nb, Ta, Mo or W, the gap in r²SCAN is typically 0 to 15% below the measured edge of absorption, by our tests."], "caution": "Some of these results are doubtful; see the notes after them.", "structure": {"origin_choice": 2, "cell": {"a": 5.864, "c": 5.079}, "sites": [["Sr", "2a", 0.25, 0.25, 0], ["W", "2d", 0.75, 0.25, 0.5], ["O", "8m", 0.0825, 0.9175, 0.2777]], "relaxed_in": "r²SCAN", "starting_structure": "a guess, made by putting other elements into another crystal's structure, and relaxing or resizing it with learned potentials"}, "values": {"highest_mode_slope_cm-1_per_GPa": 2.4, "highest_mode_gruneisen_parameter": 0.18, "least_gruneisen_parameter_of_modes_from_50_cm-1": -2.6, "modes": [{"frequency_cm-1": 57, "symmetry": "Eg", "allowed_in": "Raman", "gruneisen_parameter": -2.6, "slope_cm-1_per_GPa": -2.2, "kinetic_energy_and_motion": "W 81%; shifts WO₄ groups"}, {"frequency_cm-1": 117, "symmetry": "A2g", "allowed_in": "neither Raman nor infrared", "gruneisen_parameter": 1.6, "slope_cm-1_per_GPa": 2.6, "kinetic_energy_and_motion": "Sr 96%"}, {"frequency_cm-1": 120, "symmetry": "Eu", "allowed_in": "infrared", "gruneisen_parameter": -2.1, "slope_cm-1_per_GPa": -3.7, "kinetic_energy_and_motion": "O 97%; turns WO₄ groups"}, {"frequency_cm-1": 143, "symmetry": "Eu", "allowed_in": "infrared", "gruneisen_parameter": 2.4, "slope_cm-1_per_GPa": 4.9, "kinetic_energy_and_motion": "Sr 71%, W 26%"}, {"frequency_cm-1": 146, "symmetry": "B2g", "allowed_in": "Raman", "gruneisen_parameter": 1.4, "slope_cm-1_per_GPa": 2.9, "kinetic_energy_and_motion": "W 85%; shifts WO₄ groups"}, {"frequency_cm-1": 151, "symmetry": "Eg", "allowed_in": "Raman", "gruneisen_parameter": 2.3, "slope_cm-1_per_GPa": 5.2, "kinetic_energy_and_motion": "Sr 93%"}, {"frequency_cm-1": 156, "symmetry": "A2u", "allowed_in": "infrared", "gruneisen_parameter": 2.7, "slope_cm-1_per_GPa": 6.2, "kinetic_energy_and_motion": "Sr 74%, W 19%"}, {"frequency_cm-1": 186, "symmetry": "B2u", "allowed_in": "neither Raman nor infrared", "gruneisen_parameter": 3.71, "slope_cm-1_per_GPa": 10.0, "kinetic_energy_and_motion": "O 100%; turns WO₄ groups"}, {"frequency_cm-1": 257, "symmetry": "A2g", "allowed_in": "neither Raman nor infrared", "gruneisen_parameter": 3.3, "slope_cm-1_per_GPa": 12.3, "kinetic_energy_and_motion": "O 96%; turns WO₄ groups"}, {"frequency_cm-1": 260, "symmetry": "Eg", "allowed_in": "Raman", "gruneisen_parameter": 1.61, "slope_cm-1_per_GPa": 6.1, "kinetic_energy_and_motion": "O 98%; turns WO₄ groups"}, {"frequency_cm-1": 274, "symmetry": "A2u", "allowed_in": "infrared", "gruneisen_parameter": -0.76, "slope_cm-1_per_GPa": -3.0, "kinetic_energy_and_motion": "O 88%; bends WO₄ groups"}, {"frequency_cm-1": 312, "symmetry": "B1g", "allowed_in": "Raman", "gruneisen_parameter": 0.77, "slope_cm-1_per_GPa": 3.5, "kinetic_energy_and_motion": "O 100%; bends WO₄ groups"}, {"frequency_cm-1": 341, "symmetry": "B1u", "allowed_in": "neither Raman nor infrared", "gruneisen_parameter": -0.05, "slope_cm-1_per_GPa": -0.2, "kinetic_energy_and_motion": "O 100%; bends WO₄ groups"}, {"frequency_cm-1": 341, "symmetry": "Eu", "allowed_in": "infrared", "gruneisen_parameter": 1.25, "slope_cm-1_per_GPa": 6.2, "kinetic_energy_and_motion": "O 90%; bends WO₄ groups"}, {"frequency_cm-1": 370, "symmetry": "Eg", "allowed_in": "Raman", "gruneisen_parameter": 1.1, "slope_cm-1_per_GPa": 6.0, "kinetic_energy_and_motion": "O 98%; bends WO₄ groups"}, {"frequency_cm-1": 423, "symmetry": "B2g", "allowed_in": "Raman", "gruneisen_parameter": 0.66, "slope_cm-1_per_GPa": 4.1, "kinetic_energy_and_motion": "O 96%; bends WO₄ groups"}, {"frequency_cm-1": 425, "symmetry": "A1u", "allowed_in": "neither Raman nor infrared", "gruneisen_parameter": 1.06, "slope_cm-1_per_GPa": 6.6, "kinetic_energy_and_motion": "O 100%; bends WO₄ groups"}, {"frequency_cm-1": 436, "symmetry": "A1g", "allowed_in": "Raman", "gruneisen_parameter": 0.5, "slope_cm-1_per_GPa": 3.2, "kinetic_energy_and_motion": "O 100%; bends WO₄ groups"}, {"frequency_cm-1": 772, "symmetry": "Eu", "allowed_in": "infrared", "gruneisen_parameter": 0.17, "slope_cm-1_per_GPa": 2.0, "kinetic_energy_and_motion": "O 90%; stretches W–O antisymmetrically"}, {"frequency_cm-1": 778, "symmetry": "B2g", "allowed_in": "Raman", "gruneisen_parameter": 0.16, "slope_cm-1_per_GPa": 1.9, "kinetic_energy_and_motion": "O 89%; stretches W–O antisymmetrically"}, {"frequency_cm-1": 792, "symmetry": "A2u", "allowed_in": "infrared", "gruneisen_parameter": 0.22, "slope_cm-1_per_GPa": 2.6, "kinetic_energy_and_motion": "O 85%; stretches W–O antisymmetrically"}, {"frequency_cm-1": 813, "symmetry": "Eg", "allowed_in": "Raman", "gruneisen_parameter": 0.13, "slope_cm-1_per_GPa": 1.5, "kinetic_energy_and_motion": "O 86%; stretches W–O antisymmetrically"}, {"frequency_cm-1": 908, "symmetry": "A1g", "allowed_in": "Raman", "gruneisen_parameter": 0.11, "slope_cm-1_per_GPa": 1.5, "kinetic_energy_and_motion": "O 100%; stretches W–O symmetrically"}, {"frequency_cm-1": 921, "symmetry": "B1u", "allowed_in": "neither Raman nor infrared", "gruneisen_parameter": 0.18, "slope_cm-1_per_GPa": 2.4, "kinetic_energy_and_motion": "O 100%; stretches W–O symmetrically"}], "bulk_modulus_GPa": 69, "percent_change_of_axes_for_1_percent_of_volume": {"a": 0.46, "c": 0.07}}, "measured": ["Measured on SrWO4 (scheelite, I41/a): bulk modulus 63 GPa (powder, ADXRD in diamond-anvil cell)."], "ground_state": {"method": "r²SCAN", "program": "dft", "energy_above_hull_meV_per_atom": 46, "magnetic_order": "none"}, "notes_on_the_results": {"notes": ["Its harmonic spectrum, by frozen waves, has a mode of 30i cm⁻¹ at A, so the crystal may distort at 0 K, and all of this is for the undistorted structure.", "The remaining notes are on the crystal's structure and ground state.", "The crystal's relaxation began in space group P2/c with 12 atoms in the primitive cell, and ended within 0.03 Å of the higher symmetry of space group P4/nbm.", "The crystal lies 46 meV per atom above another structure of this formula, one from the Materials Project in space group I4_1/a."]}, "run_times": {"this_property": ["r²SCAN relaxation in a fixed cell, 5 runs (12 atoms, 250 k-points): from 7 s (1 step) to 9 s (4 steps) on 16 vCPUs (AMD EPYC), summing to 38 s.", "r²SCAN DFPT Γ-point phonons with their ground state, 3 runs (12 atoms, 48 k-points): 10 to 11 s each on 16 vCPUs (AMD EPYC), summing to 32 s.", "Together these used 19 vCPU-minutes."]}}